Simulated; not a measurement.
{"formula": "Ca2Mg(PO4)2·2H2O", "space_group": "P-1", "property": "electronic permittivity and Born charges", "method": {"name": "HSE06 perturbation theory, with the ions held, on the structure from r²SCAN", "program": "dft", "known_error": "In our tests of HSE06 on 19 crystals without moments, the electronic permittivity was typically 2% from the measured one, and at worst 35% too low, but no tested crystal was molecular or hydrogen-bonded."}, "notes": ["The indices and the reflectance, at normal incidence, hold well below the gap and above the vibrations, and the polarisability is by Clausius and Mossotti's relation. A single permittivity is a mean over directions, and the single index and the reflectance follow from the mean electronic permittivity. The principal indices are listed lowest first, and the birefringence is their spread.", "Tensors have x along a and y in the plane of a and b, and a Born tensor is that of the atom at its site's listed position, with a row for each direction of the field. An element's sites are numbered in the structure's order.", "The structure's stability wasn't tested in HSE06.", "The remaining notes are on the crystal's structure and ground state.", "The gap in r²SCAN is typically 20 to 30% too narrow, by our tests."], "structure": {"cell": {"a": 5.438, "b": 5.718, "c": 6.779, "alpha": 107.44, "beta": 97.22, "gamma": 108.65}, "sites": [["Ca", "2i", 0.3479, 0.6987, 0.2391], ["Mg", "1a", 0, 0, 0], ["H", "2i", 0.0803, 0.1698, 0.6831], ["H", "2i", 0.1457, 0.1231, 0.3974], ["P", "2i", 0.3359, 0.6658, 0.7559], ["O", "2i", 0.0686, 0.9497, 0.2779], ["O", "2i", 0.1063, 0.666, 0.8719], ["O", "2i", 0.2799, 0.3769, 0.6144], ["O", "2i", 0.3655, 0.8425, 0.6244], ["O", "2i", 0.4038, 0.2543, 0.0713]], "relaxed_in": "r²SCAN", "starting_structure": "a measured one from the Crystallography Open Database"}, "values": {"electronic_permittivity": 2.65, "refractive_index": 1.63, "principal_refractive_indices": [1.61, 1.626, 1.651], "birefringence": 0.041, "reflectance_below_the_gap": 0.057, "electronic_polarisability_Å3_per_formula_unit": 15.7, "electronic_permittivity_tensor": [[2.6, 0.02, -0.01], [0.02, 2.72, 0.02], [-0.01, 0.02, 2.64]], "born_charges_e": [{"site": "Ca", "mean": 2.42, "tensor": [[2.42, -0.1, 0.02], [-0.07, 2.44, -0.04], [-0.07, -0.1, 2.41]]}, {"site": "Mg", "mean": 2.18, "tensor": [[2.41, -0.04, -0.06], [0.01, 2.05, 0.01], [0.09, 0.18, 2.06]]}, {"site": "H1", "mean": 0.77, "tensor": [[0.68, 0.5, -0.08], [0.55, 1.27, -0.23], [-0.02, -0.13, 0.35]]}, {"site": "H2", "mean": 0.75, "tensor": [[0.4, -0.01, 0.03], [0.02, 0.8, 0.55], [0.06, 0.57, 1.05]]}, {"site": "P", "mean": 3.34, "tensor": [[3.24, 0.01, -0.07], [-0.14, 3.55, 0], [-0.09, -0.06, 3.24]]}, {"site": "O1", "mean": -1.39, "tensor": [[-1.24, -0.13, 0.03], [-0.23, -1.66, -0.07], [-0.02, -0.19, -1.27]]}, {"site": "O2", "mean": -1.73, "tensor": [[-2.21, -0.2, 0.41], [-0.13, -1.42, 0.02], [0.39, 0.04, -1.57]]}, {"site": "O3", "mean": -1.84, "tensor": [[-1.42, 0.01, 0.08], [0.09, -2.36, -0.57], [0.12, -0.6, -1.73]]}, {"site": "O4", "mean": -1.69, "tensor": [[-1.14, -0.05, 0.02], [-0.03, -2.19, 0.46], [0.05, 0.43, -1.73]]}, {"site": "O5", "mean": -1.72, "tensor": [[-1.94, -0.01, -0.42], [-0.06, -1.44, -0.11], [-0.45, -0.04, -1.78]]}]}, "measured": ["Measured: refractive index 1.642 (at 589 nm, middle principal value, optical mineralogy).", "Measured: refractive index 1.632 (at 589 nm, least principal value, optical mineralogy).", "Measured: refractive index 1.632 (collinsite, single crystal, at 589 nm, least principal value, may contain some Fe)."], "ground_state": {"method": "r²SCAN", "program": "dft", "energy_above_hull_meV_per_atom": 0, "magnetic_order": "none"}, "run_times": {"this_property": ["HSE06 single point (19 atoms, 18 k-points): 13 s on 16 vCPUs (AMD EPYC).", "HSE06 DFPT permittivity and Born charges with their ground state (19 atoms, 18 k-points, further k-points of its own for the field's response): 56 s on 16 vCPUs (AMD EPYC).", "Together these used 18 vCPU-minutes."]}}